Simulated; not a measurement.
{"formula": "CaAuGa", "space_group": "Imm2", "property": "electric field gradients and quadrupole couplings", "method": {"name": "r²SCAN", "program": "dft", "known_error": "These runs use's own PAW data, which differ from the ground state's."}, "notes": ["The gradients are for atoms at rest. Vzz is the tensor's principal value of largest size. A coupling is the size of eQVzz/h, for the isotope's tabulated quadrupole moment Q (Stone, IAEA, INDC(NDS)-0833, 2021). A site's number counts its element's sites in the structure's order.", "Spin–orbit coupling is left out, which can move the gradients at and beside Au. In our tests it moved some heavy elements' by next to nothing, and Bi's in Bi₂Se₃ by over half."], "caution": "Some of these results are doubtful; see the notes after them.", "values": {"sites": {"Ca1": {"Vzz_1e21_V_per_m2": 1.07, "asymmetry": 0.41, "isotope": "43Ca", "quadrupole_coupling_size_MHz": 1.05, "highest_NQR_line_MHz": 0.221}, "Ca2": {"Vzz_1e21_V_per_m2": -0.92, "asymmetry": 0.19, "isotope": "43Ca", "quadrupole_coupling_size_MHz": 0.911, "highest_NQR_line_MHz": 0.195}, "Au": {"Vzz_1e21_V_per_m2": 29.1, "asymmetry": 0.23, "Vzz_axis": "at 89° to its shortest bond (to Ga)", "isotope": "197Au", "quadrupole_coupling_size_MHz": 384, "highest_NQR_line_MHz": 194}, "Ga": {"Vzz_1e21_V_per_m2": 1.17, "asymmetry": 0.9, "isotope": "69Ga", "quadrupole_coupling_size_MHz": 4.85, "highest_NQR_line_MHz": 2.73}}}, "structure": {"cell": {"a": 4.523, "b": 7.376, "c": 7.679}, "sites": [["Ca", "2a", 0, 0, 0], ["Ca", "2b", 0, 0.5, 0.0925], ["Au", "4d", 0, 0.2123, 0.3841], ["Ga", "4d", 0, 0.3162, 0.7132]], "relaxed_in": "r²SCAN", "starting_structure": "a guess, made by putting other elements into another crystal's structure, and relaxing or resizing it with learned potentials"}, "ground_state": {"method": "r²SCAN", "program": "dft", "energy_above_hull_meV_per_atom": 0, "magnetic_order": "none"}, "notes_on_the_results": {"notes": ["By Löwdin's projections in the DFT code, Au's d orbitals hold 9.62 electrons, and dxy + dx²−y² − (dxz + dyz)/2 − dz² is −0.07, with z along the axis of Vzz. These counts move charge from anions to cations, so they compare only between sites with like neighbours, and to about 0.03 electron. A positive imbalance makes Vzz more positive, but uneven p orbitals, which aren't counted, often outweigh it.", "The gradient at Au is less sure than the known error says. Those of linear gold(I) were 11 to 38% too small, and those of square-planar gold(III) up to 1.9 mm/s off, most of all where the measured one is near zero.", "At Ca1, Ca2 and Ga, a coarser mesh of k-points may change the gradient by up to a quarter, or by 0.04 × 10²¹ V/m² where it is small.", "Where the asymmetry is near 1, Vzz's sign and axis say little."]}, "run_times": {"this_property": ["r²SCAN single point with electric field gradients (6 atoms, 3,072 k-points): 68 s on 4 vCPUs (Intel Xeon).", "r²SCAN single point with electric field gradients on a coarser k-mesh as a check (6 atoms, 1,440 k-points): 50 s on 4 vCPUs (Intel Xeon).", "r²SCAN single point (6 atoms, 768 k-points): 33 s on 4 vCPUs (AMD EPYC).", "Together these used 10 vCPU-minutes."]}}